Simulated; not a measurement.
{"formula": "Y6SbP3S2", "space_group": "C2/m", "property": "optical response and colour of a metal", "method": {"name": "r²SCAN", "program": "dft", "known_error": "In our tests on 21 metals, its reflectance near 633 nm missed the measured one by 4 percentage points in the median, but by 19 to 28 in copper, TiN and AuAl₂, and in an earlier test by 38 in VN."}, "notes": ["The spectrum is that of independent particles, without local fields or spin–orbit coupling. The free electrons' damping isn't calculated, but taken as 0.1 eV. The transitions between bands are smeared by 0.1 eV, and their lifetimes, which would smooth peaks and dips, are left out.", "A reflectance is a flat surface's at normal incidence, and the colour is that of its mirror reflection in daylight. They and ε are means over polarisations. The film is free-standing and has that mean ε, and the sunlight is AM1.5G. The sphere is far smaller than the wavelength, and a value for a range is a mean over photon energy.", "The lowest plasmon is taken as the first energy at which ε₁ rises through zero with an ε₂ under 2, or under 5 if that zero is sharp. The strongest peak of energy loss can lie far higher. Over 8 eV ε₁ often grazes zero, so the plasmon can be many eV wide, and another zero could have counted. Its energy hasn't been tested against measurement."], "values": {"unscreened_plasma_energy_of_free_electrons_eV": 4.05, "least_unscreened_plasma_energy_over_polarisations_eV": 3.81, "polarisation_of_plasmon_and_onset": "none, as they are those of the mean ε", "lowest_plasmon_eV": 16.63, "interband_onset_eV": null, "reflectance_percent": {"450 nm": 30, "550 nm": 25, "633 nm": 23, "650 nm": 23}, "permittivity_at_633_nm": {"ε1": 5.6, "ε2": 4.4}, "interband_ε2": {"0.5 eV": 6.2, "0.75 eV": 1.9, "1 eV": 1.7, "1.25 eV": 2.1, "1.5 eV": 2.3, "2 eV": 4.2, "3 eV": 7.7, "5 eV": 7.9}, "colour_CIELAB": {"L*": 57, "a*": 0, "b*": -7, "C*": 7}, "sunlight_absorbed_by_an_opaque_piece_percent": 62, "daylight_through_a_10_nm_film_percent": 59, "width_of_hyperbolic_range_eV": 0.0, "absorption_of_a_small_sphere_in_water_um2_per_um3": {"400 to 700 nm": 10, "700 to 1350 nm": 17}, "mean_interband_ε2_from_800_to_2500_nm": 2.3}, "structure": {"cell": {"a": 17.678, "b": 4.039, "c": 8.136, "beta": 103.7}, "sites": [["Y", "4i", 0.1652, 0, 0.5888], ["Y", "4i", 0.1734, 0, 0.0803], ["Y", "4i", 0.4989, 0, 0.267], ["Sb", "2a", 0, 0, 0], ["P", "2c", 0, 0, 0.5], ["P", "4i", 0.3336, 0, 0.1695], ["S", "4i", 0.3304, 0, 0.6621]], "relaxed_in": "r²SCAN", "starting_structure": "a calculated one from the Alexandria database"}, "ground_state": {"method": "r²SCAN", "program": "dft", "energy_above_hull_meV_per_atom": 42, "magnetic_order": "none"}, "notes_on_the_results": {"notes": ["The free electrons' plasma energy is 4.05 eV (4.2 along b, 4.1 at 44° from a and 3.8 at 30° from c). The mean ε₁ first rises through zero at 1.34 eV, but with an ε₂ of 2.7 that is too damped to count as a plasmon. With such a loss a zero counts only if its width is under a fifth of its energy, and this one's width is 0.30 eV, which depends on the assumed damping. The lowest zero that is sharp, or has little loss, is the plasmon at 16.63 eV.", "Up to 8 eV, the mean ε₂ of the transitions between bands has a local peak of 8.1 at 4.8 eV. It is already over 1 at 0.3 eV, the lowest energy that is looked at, so no onset is given. A clear window, in which it stays under 1 just above the plasmon, is looked for only where the plasmon lies under 5 eV.", "At 633 nm, depending on the polarisation, the reflectance runs from 21 to 26%, a contrast of 5 points.", "Between 0.5 and 5 eV, a small sphere of it in water absorbs with its most prominent peak at 1.22 eV, where its cross-section for each volume is 35 μm² per μm³ and ε is −3.2 + 2.2i for the polarisation that absorbs most. The sphere's plasmon needs ε₁ near −3.5 and a small ε₂.", "From 6.52 eV to 7.24 eV, ε₁ is negative for one polarisation and positive for another, and that is the widest of several such stretches. But to count as hyperbolic it has to be larger in size than ε₂ in both, and no such range is 0.05 eV wide. Within that stretch it comes nearest at 6.68 eV, where ε is −0.51 + 7.0i nearly perpendicular to the bc plane and 0.52 + 7.0i at 3° from c."]}, "run_times": {"this_property": ["r²SCAN single point with independent-particle optics (12 atoms, 240 k-points, 120-point k-mesh for the optics, 165 bands, k·p interpolation between the k-points): 91 s on 16 vCPUs (Intel Xeon)."]}}